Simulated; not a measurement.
{"formula": "CsPdRhF6", "space_group": "Imma", "property": "orbital make-up of the electronic states", "method": {"name": "r²SCAN, with Löwdin's projections of the states", "program": "our DFT code", "known_error": "In our tests on 61 crystals, our DFT code and VASP agreed within 0.05 eV on a centre and 1 point on a share nine times in ten, but another choice of orbitals often changes a share by 10 to 60% of itself, and typically moves a centre by 0.1 eV, or by 0.3 for an early metal's d and 0.7 for a metal's p."}, "notes": ["Our DFT code projects the states on free atoms' orbitals, made orthogonal by Löwdin's method, and our own script averages over energy, so counts and shares are approximate.", "A shell's centre is the mean energy of the middle 80% of its filled states, over all its element's atoms, and its marks are the means around their 10% and 90% points. Its count includes its share of the bonds, so a formally empty shell has one too.", "What a shell has below the lowest energy that is counted, as in the 2s bands of N, O and F, is left out, so its count can be short.", "Energies are from the valence-band top, and states are counted down to −12 eV, or −17 for Cs 5p. A shell may have gaps between its marks, so its centre is a mean and needn't be a level. Weight in a distant band can pull a mark far out, and the centre too.", "The shares of the highest filled and the lowest empty state are means over any states that are degenerate with them. Those within 0.3 eV can differ, since a flatter band nearby can outweigh that state.", "The rest of the states lies in shells that aren't named, such as most elements' outer s, or in no orbital, as between the atoms. Most metals' empty p shells aren't projected on, so their neighbours' counts and shares take in part of that weight.", "The empty d shell of Cs isn't projected on, so the other atoms' shares take in part of that weight.", "These states are calculated without spin–orbit coupling, which would split Cs 5p.", "The remaining notes are on the crystal's structure and ground state.", "r²SCAN can choose the wrong magnetic order, or give one to a crystal that really has none."], "caution": "The crystal's structure or ground state is in some doubt; see the notes after the results.", "values": {"filled_shells": {"Cs 5p": {"electrons_per_atom": 6.0, "centre_eV": -7.04, "lower_mark_eV": -7.2, "upper_mark_eV": -6.1}, "Pd 4d": {"electrons_per_atom": 8.3, "centre_eV": -1.89, "lower_mark_eV": -5.3, "upper_mark_eV": -0.4}, "Rh 4d": {"electrons_per_atom": 7.1, "centre_eV": -2.15, "lower_mark_eV": -6.6, "upper_mark_eV": -0.2}, "F 2p": {"electrons_per_atom": 5.6, "centre_eV": -4.51, "lower_mark_eV": -6.5, "upper_mark_eV": -2.2}}, "shares_within_0.3_eV_of_the_valence_band_top_percent": {"Rh 4d": 41, "F 2p": 31, "Pd 4d": 26, "the rest": 3}, "shares_within_0.3_eV_of_the_conduction_band_bottom_percent": {"Rh 4d": 46, "Pd 4d": 29, "F 2p": 19, "the rest": 6}, "shares_of_the_highest_filled_state_percent": {"Pd 4d": 37, "F 2p": 34, "Rh 4d": 26, "the rest": 3}, "shares_of_the_lowest_empty_state_percent": {"Rh 4d": 68, "F 2p": 19, "Pd 4d": 6, "the rest": 7}}, "structure": {"cell": {"a": 7.479, "b": 7.64, "c": 10.661}, "sites": [["Cs", "4e", 0, 0.25, 0.6212], ["Pd", "4a", 0, 0, 0], ["Rh", "4c", 0.25, 0.25, 0.25], ["F", "4e", 0, 0.25, 0.313], ["F", "4e", 0, 0.25, 0.9102], ["F", "16j", 0.22, 0.0618, 0.1248]], "relaxed_in": "r²SCAN", "starting_structure": "a calculated one from the Alexandria database"}, "ground_state": {"method": "r²SCAN", "program": "our DFT code", "energy_above_hull_meV_per_atom": 0, "magnetic_order": "antiferromagnetic"}, "notes_on_the_results": {"notes": ["The highest energy at which Cs 5p holds most of the states is −6.90 eV, with no empty range between that and the next filled states.", "The remaining notes are on the crystal's structure and ground state.", "Without a U, the gap in r²SCAN of a compound with moments on an open d shell can be several times too narrow."]}, "run_times": {"this_property": ["Our DFT code, r²SCAN single point with density of states (18 atoms, 5×5×5 k-mesh, 11×11×11 k-mesh for the density of states, spin-polarised): 2.9 min on 16 vCPUs (Intel Xeon)."]}}